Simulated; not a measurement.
{"formula": "NiZn8", "space_group": "I4/mmm", "property": "Bader charges", "method": {"name": "r²SCAN, with Bader's analysis of the density", "program": "our DFT code", "known_error": "In our tests on over 100 crystals, our DFT code's and VASP's mean charges of an element differed by 0.01 e in the median, and by about 0.3 e at most, in perchlorates, where our DFT code's match a calculation with all the electrons."}, "notes": ["Sites are numbered by element in the order of the structure's list, and are given only where an element's atoms differ by 0.05 e or more.", "A Bader charge is not an oxidation state: in a salt it's usually smaller, and in an alloy it also counts how the atoms share the space.", "Our own script averages the atoms' charges, and gives any maximum of the density on a bond between two like atoms of a non-metal or metalloid to those atoms.", "Electrons between the atoms, as in an electride, count as an atom's unless the density has a maximum there."], "values": {"mean_charges_e": {"Ni": -0.28, "Zn": 0.04}, "charges_of_unlike_sites_e": {"Zn1": 0.08, "Zn2": 0.0}, "mean_basin_volumes_Å3": {"Ni": 13.2, "Zn": 13.3}}, "structure": {"cell": {"a": 8.03, "c": 3.719}, "sites": [["Ni", "2a", 0, 0, 0], ["Zn", "8h", 0.3377, 0.3377, 0], ["Zn", "8i", 0.3293, 0, 0]], "relaxed_in": "r²SCAN", "starting_structure": "a calculated one from the Alexandria database"}, "ground_state": {"method": "r²SCAN", "program": "our DFT code", "energy_above_hull_meV_per_atom": 71, "magnetic_order": "none"}, "run_times": {"this_property": ["Our DFT code, r²SCAN single point with Bader charges (9 atoms, 1,029 k-points): 23 s on 4 vCPUs (AMD EPYC)."]}}